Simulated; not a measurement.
{"step": "Si2H6* → 2 SiH3*", "covered_by": "Cl*, 10 in the cell, or 8.0 a nm²", "face": "tetragonal WSi₂(112)", "about": "Part of a network of reactions for the thermal atomic layer deposition of WSi2 on itself. The slab was cut from the crystal at rev-vdW-DF2's lattice (a = 3.226, c = 7.858 Å), and is 8.4 Å thick, with its lowest 57% of atoms held and Si outermost. In rev-vdW-DF2 it had the lowest surface energy of 19 endings of 9 low-index faces that aren't polar, each in its smallest cell, at chemical potentials midway between those of the film's equilibria with its two neighbouring solids. In rev-vdW-DF2's tests of this slab with Cl, CO and an adatom, a finer k-mesh than the energies' moved an energy of adsorption by up to 0.005 eV (0.3%), a wider cell (where the site was the same) by 0.04 eV (2.4%), and more held layers by 0.09 eV (5.5%), where the percentages are of those energies' mean size. Its outer atoms shift off their symmetric places, in patterns that lie within 0.02 eV a cell of one another. The film is taken to be this form of the crystal, though it may grow in another, or be amorphous.", "method": "Plane-wave PAW DFT in our DFT code. rev-vdW-DF2 made the structures and vibrations, from starts that learned potentials proposed, and r²SCAN+rVV10, optB88-vdW and RPBE are single points on those structures. optB88-vdW is close kin to rev-vdW-DF2, so their agreement shows little. RPBE has no dispersion, so it binds large fragments too weakly, to the slab and to each other. A star marks what is adsorbed. Energies are electronic, with no zero-point energy unless they say so. PET-MAD ran with D3 dispersion. The slab is W24Si60, with its lowest 48 atoms held, in a cell of 1.24 nm² by 30 Å, with a dipole correction. Its k-mesh is 2×2 shifted for structures and 3×3 for energies, which are extrapolated from a Gaussian smearing of 0.2 eV. Each energy had a search for lower electronic states. rev-vdW-DF2's also tested for a magnet, and the other methods have spin only where it found one. In a bond or a structure the slab's atoms are marked (s) and the layer's (l), and z is from the slab's highest atom under the layer alone. Atoms count as bonded within 1.22 times the sum of their covalent radii plus 0.1 Å, and hollows of different stacking aren't told apart. Wavenumbers are with the slab held still, so by the reduced mass the stretch of a bond to one of its atoms is too low, by up to about half where that atom is much the lighter. The layer is held still too, so the stretch of a heavy atom's bond to one of its light atoms can be several times too low. The layer's copies are spectators, and whatever the equation names is added to them. Every structure has that same count, which stay whole on the slab but are arranged anew, and its energy is taken against the layer alone, as its own search arranged it, which needn't be the lowest way. What is added can squeeze the spectators into the rest of a small cell, which can cost more than on a wide face at this coverage. Only a metal atom that is added, bare or in a complex, may bond to spectators, and not if one of its ligands is their like. Any other bond to one counts as another species, and so as another step. Whether such a layer would form, or last at a process's temperature, isn't tested here. Each reactant and product is at its lowest found, in a cell of its own with the whole layer. But Si2H6* was sought by landing the free molecule, so a lower form may lie behind a barrier. A path may pass through such a form, and the values still count from the given one.", "the_layer_alone_in_rev-vdW-DF2": {"copies_by_their_bonds": {"Cl to 1 Si": 9, "Cl to 1 Si and 1 W": 1}, "it_rebuilds_the_face": "It moves atoms of the slab by up to about 1.8 Å."}, "search": "The learned potential PET-MAD began 36 scans and 80 guesses with the bonds half made, tried tops in 64 further arrangements of the spectators, and refined the lowest. DFT tried 1 of its lowest paths, and a lower one may exist. Moves between sites, of the spectators too, are taken to be faster than the step.", "known_errors": ["Against 15 barriers of small molecules on Ru, Rh, Ir and NiAl, derived from measurements (three are those of functionals that match molecular beams, one of them RPBE), the mean absolute error was 0.41 eV (46% of the mean size) in rev-vdW-DF2, 0.50 (55%) in r²SCAN+rVV10, 0.35 (39%) in optB88-vdW and 0.16 (18%) in RPBE. On average rev-vdW-DF2 put the 7 from the gas 0.56 eV (77%) too low, the 5 splittings on the surface 0.29 eV (31%) too low and the 3 recombinations 0.28 eV (22%) too high. In rev-vdW-DF2, 29 differences between them of over 0.2 eV (0.87 on average) were 58% off, and 86% had the right sign. So rev-vdW-DF2 missed our pass mark (0.2 eV and 25%, with differences under 50% off and 85% right in sign). RPBE met it. Trends between faces are barely tested. No measured case had a halogen, a precursor or a large ligand, or was on Mo or a silicide.", "That check is of clean faces. Among spectators only two values were checked, water's binding among O on Ru and CO's barrier to burning among O on Rh (with 0.44 of a layer, against the measured 0.5), and the mean absolute error was 0.18 eV (20% of the mean size) in rev-vdW-DF2, 0.33 (37%) in r²SCAN+rVV10, 0.18 (21%) in optB88-vdW and 0.27 (30%) in RPBE. These are too few for a pass.", "A lower arrangement may exist. A fragment that is no step's reactant has seldom had such a start.", "Of 161 random states and tops on covered faces, a search twice as long from another seed found one lower by over 0.1 eV for 29 (18%), by 1.12 eV at most, and only a higher one for 25. It found one for 1 of the 2 that had none.", "In 14 random cases with no spin in the narrower cells, VASP's r²SCAN+rVV10 gave the saddles' heights over their two ends within 0.008 eV of this program's on average (1.0% of their mean size), and 0.04 eV at worst."], "outcome": "On the lowest proposed path DFT found no saddle, and its products relaxed straight back to the reactants. The path may rise further, so the barrier is a lower bound for it. The top is no stationary point: DFT relaxed it with its reacting coordinates held where PET-MAD's path was highest, and with springs on any other bond within the adsorbate that was about to part.", "top_above_the_reactants_eV": {"covered": {"rev-vdW-DF2": 2.9, "r²SCAN+rVV10": 2.92, "optB88-vdW": 2.96, "RPBE": 2.87, "range": "0.09 eV, 3% of their mean size (0.06 eV without RPBE)"}, "clean": {"rev-vdW-DF2": 0.55, "r²SCAN+rVV10": 0.49, "optB88-vdW": 0.66, "RPBE": 0.73}}, "top_above_the_free_molecule_eV": {"covered": {"rev-vdW-DF2": 2.58, "r²SCAN+rVV10": 2.61, "optB88-vdW": 2.52, "RPBE": 3.11, "range": "0.59 eV, 22% of their mean size (0.09 eV without RPBE)", "signs": "agree"}, "clean": {"rev-vdW-DF2": 0.16, "r²SCAN+rVV10": 0.11, "optB88-vdW": 0.19, "RPBE": 0.94}}, "top_above_the_products_eV": {"covered": {"rev-vdW-DF2": 2.75, "r²SCAN+rVV10": 3.21, "optB88-vdW": 2.38, "RPBE": 1.31, "range": "1.90 eV, 79% of their mean size (0.83 eV without RPBE)"}, "clean": {"rev-vdW-DF2": 1.93, "r²SCAN+rVV10": 2.04, "optB88-vdW": 2.01, "RPBE": 2.16}}, "reaction_energy_eV": {"covered": {"r²SCAN+rVV10": -0.29, "optB88-vdW": 0.59, "RPBE": 1.56, "signs": "differ"}, "clean": {"rev-vdW-DF2": -1.38, "r²SCAN+rVV10": -1.55, "optB88-vdW": -1.35, "RPBE": -1.43}}, "rates": {"about": "By transition-state theory, at kT/h over the highest in free energy of the top and the two sides, with no tunnelling, diffusion or count of equivalent paths. Where two fragments meet, a constant is per site, and is to be multiplied by both coverages. The adsorbate's atoms vibrate harmonically on a rigid slab, with imaginary modes and those under 50 cm⁻¹ raised to that, which understates the entropy of what is loosely bound. They leave out the layer's own vibrations and the entropy of its arrangements.", "°C": [200, 300, 400], "forward": {"rev-vdW-DF2_zero_point_change_to_the_top_eV": -0.12, "rev-vdW-DF2_prefactor_over_the_top_at_300_°C_per_s": "8.5e+13", "log10_rate_constant_per_s": {"rev-vdW-DF2": [-15.8, -10.5, -6.8], "r²SCAN+rVV10": [-16.1, -10.7, -6.9], "optB88-vdW": [-16.5, -11.1, -7.3], "RPBE": [-15.5, -10.3, -6.5], "range": [1.0, 0.8, 0.8], "range_without_RPBE": [0.7, 0.6, 0.5]}}, "backward": {"rev-vdW-DF2_zero_point_change_to_the_top_eV": -0.16, "rev-vdW-DF2_prefactor_over_the_top_at_300_°C_per_s": "1.3e+17", "log10_rate_constant_per_s": {"rev-vdW-DF2": [-10.8, -5.7, -2.1], "r²SCAN+rVV10": [-15.7, -9.7, -5.5], "optB88-vdW": [-6.8, -2.4, 0.7], "RPBE": [4.6, 7.0, 8.8], "range": [20.3, 16.7, 14.3], "range_without_RPBE": [8.9, 7.3, 6.2]}}, "from_the_gas": {"about": "Of an ideal gas that is trapped at every collision, and then either leaves or takes this step, on 15 sites a nm². It assumes a free way to where the path begins, which may be a ready hole in the layer, so the real chance may be orders of magnitude lower.", "collisions_per_site_and_s_at_10_Pa": [10000.0, 9300.0, 8600.0], "log10_chance_per_collision_if_the_way_in_is_free": {"rev-vdW-DF2": [-28.1, -23.1, -19.6], "r²SCAN+rVV10": [-28.4, -23.4, -19.8], "optB88-vdW": [-27.5, -22.6, -19.2], "RPBE": [-33.7, -27.8, -23.6], "range": [6.2, 5.2, 4.4], "range_without_RPBE": [0.9, 0.8, 0.6]}}}, "in_rev-vdW-DF2": {"apart": {"Si2H6*": "it lies clear of the slab", "SiH3*": "Si to 2 Si and 1 W; H to 1 Si"}, "along_the_path": {"before": {"eV_against_the_top_on_the_structures_mesh": -2.82, "parting_Si1–Si5_Å": 2.35, "bonded": "it lies clear of the slab"}, "top": {"eV_against_the_top_on_the_structures_mesh": 0.0, "parting_Si1–Si5_Å": 4.21, "bonded": "it lies clear of the slab"}}, "at_the_top": {"bonds_to_the_slab_Å": "none, and the nearest contact is 4.06 Å", "own_bonds_Å": {"Si1–H2": 1.49, "Si1–H3": 1.49, "Si1–H4": 1.49, "Si5–H6": 1.49, "Si5–H7": 1.49, "Si5–H8": 1.49}, "bader_charge_e": 0.19, "bader_charges_e": {"Si1": 2.0, "H2": -0.64, "H3": -0.63, "H4": -0.65, "Si5": 2.01, "H6": -0.65, "H7": -0.63, "H8": -0.63}, "work_function_eV": {"the_layer_alone": 5.82, "with_it": 5.2}, "moment_of_the_cell_μB": 0.02, "wavenumbers_cm-1": "151i 25 39 58 66 77 99 120 199 206 241 249 561 630 903 905 910 911 2145 2150 2193 2198 2207 2213", "to_the_nearest_spectators_Å": ["H8–Cl(l) 3.02", "H3–Cl(l) 3.03", "H3–Cl(l) 3.05"], "structure_Å": "Si1 0.00 0.00 3.92; H2 1.24 0.82 3.92; H3 -0.31 -0.61 2.60; H4 -0.03 -0.98 5.04; Si5 -3.30 2.54 4.51; H6 -3.34 2.74 5.98; H7 -4.48 1.80 3.99; H8 -2.98 3.77 3.75; Cl(l) -1.67 4.94 1.29; Cl(l) 1.44 -0.87 0.14; Cl(l) -2.59 -1.91 1.04"}}, "notes": ["The two faces' tops are bound in unlike ways, so their difference includes a change of path.", "In RPBE the reactant lies above the free molecule at this structure, so barriers and rates from that state mean little there."], "doubts": ["Some of these results are doubtful; see the notes after them."], "notes_on_the_results": {"doubts": ["Si2H6*, with the layer, moves an atom of the slab by about 1.77 Å, so it doesn't simply lie on the face as that was cut.", "SiH3*, with the layer, moves an atom of the slab by about 1.9 Å, so it doesn't simply lie on the face as that was cut.", "In rev-vdW-DF2 2 of 3 starts of SiH3* on the clean face didn't stay as they were. The lowest of those became SiH2* + H*, 0.44 eV below the given state, which may be short-lived.", "The top, with the layer, moves an atom of the slab by about 1.71 Å, so it doesn't simply lie on the face as that was cut."]}, "run_times": ["a search for a fragment's layers with the learned potential PET-MAD (102 atoms): 2,910 s on 16 vCPUs (AMD EPYC).", "anneals by molecular dynamics, and relaxations with a learned potential, and not DFT (94 atoms): 142 s on one shared H100.", "relaxations with a learned potential, and not DFT (94 atoms): 2 s on one shared H100.", "rev-vdW-DF2 relaxation of a slab in our DFT code, 5 runs (94 atoms): 49 to 220 s each on 16 vCPUs (AMD EPYC).", "rev-vdW-DF2 single point on a slab in our DFT code, with a search for lower electronic states, 4 runs (94 to 102 atoms): 25 to 1,016 s each on 16 vCPUs (AMD EPYC, Intel Xeon).", "a search for a fragment's poses with the learned potential PET-MAD (92 atoms): 310 s on 16 vCPUs (AMD EPYC).", "a search for a step's saddles with the learned potential PET-MAD, 2 runs (92 to 102 atoms): 1,187 to 2,762 s each on 16 vCPUs (AMD EPYC).", "a search for a fragment's poses among spectators with the learned potential PET-MAD (102 atoms): 583 s on 16 vCPUs (AMD EPYC).", "rev-vdW-DF2 search for a saddle and its ends in our DFT code, with the learned potential PET-MAD choosing the steps, 2 runs (102 atoms): 1,030 to 1,312 s each on 16 vCPUs (AMD EPYC, Intel Xeon).", "r²SCAN+rVV10 single point on a slab in our DFT code, with a search for lower electronic states (94 atoms): 295 s on 16 vCPUs (Intel Xeon).", "optB88-vdW single point on a slab in our DFT code, with a search for lower electronic states (94 atoms): 72 s on 16 vCPUs (AMD EPYC).", "RPBE single point on a slab in our DFT code, with a search for lower electronic states (94 atoms): 38 s on 16 vCPUs (AMD EPYC).", "r²SCAN+rVV10 single point on a slab in our DFT code, with a search for lower electronic states, 2 runs (102 atoms): 201 to 208 s each on 32 vCPUs (AMD EPYC).", "optB88-vdW single point on a slab in our DFT code, with a search for lower electronic states, 2 runs (102 atoms): 138 to 140 s each on 32 vCPUs (AMD EPYC).", "RPBE single point on a slab in our DFT code, with a search for lower electronic states, 2 runs (102 atoms): 91 to 152 s each on 32 vCPUs (AMD EPYC, Intel Xeon).", "rev-vdW-DF2 force constants of an adsorbate by finite differences in our DFT code, 4 runs (102 atoms): 293 to 595 s each on 16 vCPUs (AMD EPYC, Intel Xeon).", "rev-vdW-DF2 single point on a slab in our DFT code, with a search for lower electronic states (102 atoms): 189 s on 32 vCPUs (AMD EPYC)."]}